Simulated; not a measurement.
{"formula": "YRuBN", "space_group": "P4/nmm", "property": "orbital make-up of the electronic states", "method": {"name": "r²SCAN, with Löwdin's projections of the states", "program": "our DFT code", "known_error": "In our tests on 61 crystals, our DFT code and VASP agreed within 0.05 eV on a centre and 1 point on a share nine times in ten, but another choice of orbitals often changes a share by 10 to 60% of itself, and typically moves a centre by 0.1 eV, or by 0.3 for an early metal's d and 0.7 for a metal's p."}, "notes": ["Our DFT code projects the states on free atoms' orbitals, made orthogonal by Löwdin's method, and our own script averages over energy, so counts and shares are approximate.", "A shell's centre is the mean energy of the middle 80% of its filled states, over all its element's atoms, and its marks are the means around their 10% and 90% points. Its count includes its share of the bonds, so a formally empty shell has one too.", "What a shell has below the lowest energy that is counted, as in the 2s bands of N, O and F, is left out, so its count can be short.", "Energies are from the Fermi level, and states are counted down to −12 eV. A shell may have gaps between its marks, so its centre is a mean and needn't be a level. Weight in a distant band can pull a mark far out, and the centre too.", "Densities of states are of both spins, and are converged to about 5%, except beside narrow peaks and in dips. Those at the Fermi level are averaged over about 0.1 eV, so beside a steep edge they take in its tail.", "The rest of the states lies in shells that aren't named, such as most elements' outer s, or in no orbital, as between the atoms. Most metals' empty p shells aren't projected on, so their neighbours' counts and shares take in part of that weight.", "The d shell of Y is wide enough to take in part of the neighbours' states, so its weight in the filled states and at the Fermi level can be too high."], "values": {"filled_shells": {"Y 4d": {"electrons_per_atom": 1.6, "centre_eV": -3.83, "lower_mark_eV": -7.1, "upper_mark_eV": -1.1}, "Ru 4d": {"electrons_per_atom": 7.2, "centre_eV": -3.0, "lower_mark_eV": -6.1, "upper_mark_eV": -0.6}, "B 2p": {"electrons_per_atom": 2.1, "centre_eV": -4.52, "lower_mark_eV": -6.5, "upper_mark_eV": -1.0}, "N 2p": {"electrons_per_atom": 4.1, "centre_eV": -4.46, "lower_mark_eV": -6.9, "upper_mark_eV": -1.9}}, "states_at_the_fermi_level_per_eV_per_atom": 0.34, "mean_states_per_eV_per_atom_in_ranges_from_the_fermi_level": {"−1.5 to 0 eV": 0.42, "−0.3 to 0 eV": 0.44, "0 to 0.3 eV": 0.38, "0 to 1.5 eV": 0.36}, "shares_at_the_fermi_level_percent": {"Ru 4d": 62, "B 2p": 14, "Y 4d": 11, "N 2p": 5, "the rest": 8}, "states_at_the_fermi_level_per_eV_per_atom_of_its_element": {"Y 4d": 0.15, "Ru 4d": 0.83, "B 2p": 0.19, "N 2p": 0.064}}, "structure": {"origin_choice": 2, "cell": {"a": 3.61, "c": 7.735}, "sites": [["Y", "2c", 0.25, 0.25, 0.3393], ["Ru", "2a", 0.75, 0.25, 0], ["B", "2c", 0.25, 0.25, 0.8306], ["N", "2c", 0.25, 0.25, 0.6386]], "relaxed_in": "r²SCAN", "starting_structure": "a calculated one from the Alexandria database"}, "ground_state": {"method": "r²SCAN", "program": "our DFT code", "energy_above_hull_meV_per_atom": 47, "magnetic_order": "none"}, "notes_on_the_results": {"notes": ["Within 1.5 eV of the Fermi level the density of states, per eV and atom and averaged over about 0.1 eV, is highest (0.54) at −0.55 eV. Within 1.5 eV of the Fermi level it is lowest (0.21) at +0.70 eV."]}, "run_times": {"this_property": ["Our DFT code, r²SCAN single point with density of states (8 atoms, 500 k-points, 2,916-point k-mesh for the density of states): 8 s on 16 vCPUs (AMD EPYC)."]}}